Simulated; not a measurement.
{"formula": "C6H8AgBrN2", "space_group": "P2_1/c", "property": "relaxed structure and formation energy", "method": {"name": "r²SCAN+rVV10", "program": "dft", "known_error": "On molecular and organic crystals with hydrogen in our tests, none with a Hubbard U, it put 14 formation energies 0.1 eV per atom below their measured enthalpies, and made volumes 5% too small, on average. Its competing phases and elements may have used any of our builds. Put on one zero, their energies agreed within 0.13 meV per atom in nine of ten, but about one magnetic run in fifty ended in another state."}, "notes": ["The hull is built from a list of measured and predicted phases of these elements, in the same method. Most of those were relaxed by a learned potential and then loosely by DFT, which in a few left the potential's cell as it was.", "In our tests the cohesive energies of 22 transition metals missed by 0.4 eV per atom on average, and a compound carries its elements' errors in proportion.", "The formation energy leaves out zero-point energy, which matters with so much hydrogen, and in our tests those of compounds rich in N–H bonds lay 0.06 to 0.19 eV per atom below their measured enthalpies.", "An organic compound can lie far above the hull and still keep, since its bonds change only over high barriers.", "The groups are judged by their atoms' distances, and leave out bonds to metals.", "A label such as C1 counts that element's sites, in the structure's order.", "The formation energy is relative to fcc Ag, graphite, N₂ molecules, H₂ molecules and solid Br₂.", "Our list of phases has no other structure of this formula, so none was compared.", "r²SCAN+rVV10 puts Cu's and Ag's filled d levels too high, so such a compound's gap is typically 0.6 to 1.1 eV too narrow, and can close."], "structure": {"cell": {"a": 6.285, "b": 7.149, "c": 17.444, "beta": 100.72}, "sites": [["Ag", "4e", 0.1026, 0.0498, 0.0832], ["C", "4e", 0.0104, 0.4956, 0.2487], ["C", "4e", 0.1252, 0.04, 0.6898], ["C", "4e", 0.2959, 0.0925, 0.8436], ["C", "4e", 0.3386, 0.1033, 0.7095], ["C", "4e", 0.4235, 0.1296, 0.7885], ["C", "4e", 0.4735, 0.1378, 0.6485], ["N", "4e", 0.092, 0.0301, 0.8246], ["N", "4e", 0.3479, 0.2185, 0.5767], ["H", "4e", 0.0486, 0.4835, 0.1296], ["H", "4e", 0.154, 0.0485, 0.2649], ["H", "4e", 0.2566, 0.1151, 0.5463], ["H", "4e", 0.3601, 0.1121, 0.9053], ["H", "4e", 0.3939, 0.7328, 0.8286], ["H", "4e", 0.4123, 0.6801, 0.692], ["H", "4e", 0.4531, -0.0042, 0.3644], ["H", "4e", 0.4565, 0.2557, 0.5425], ["Br", "4e", 0.2208, 0.765, 0.516]], "relaxed_in": "r²SCAN+rVV10", "before_relaxation": {"source": "a measured one from the Crystallography Open Database", "space_group": "P2_1/c", "cell": {"a": 6.316, "b": 7.365, "c": 17.769, "beta": 98.92}, "sites": [["Ag", "4e", 0.1041, 0.0744, 0.0822], ["C", "4e", 0.0071, 0.5227, 0.2465], ["C", "4e", 0.1262, 0.0114, 0.6893], ["C", "4e", 0.2896, 0.0759, 0.8422], ["C", "4e", 0.3292, 0.0812, 0.7081], ["C", "4e", 0.4031, 0.1131, 0.7838], ["C", "4e", 0.4714, 0.1189, 0.6491], ["N", "4e", 0.0907, 0.009, 0.8227], ["N", "4e", 0.3554, 0.1948, 0.5782], ["H", "4e", 0.0603, 0.5166, 0.1301], ["H", "4e", 0.1553, 0.0754, 0.2681], ["H", "4e", 0.2431, 0.1034, 0.5555], ["H", "4e", 0.3579, 0.0997, 0.9015], ["H", "4e", 0.4053, 0.7152, 0.8271], ["H", "4e", 0.4376, 0.6718, 0.7014], ["H", "4e", 0.4536, 0.0079, 0.3641], ["H", "4e", 0.4618, 0.2148, 0.5416], ["Br", "4e", 0.2247, 0.738, 0.5207]]}}, "values": {"formation_energy_eV_per_atom": -0.108, "energy_above_hull_meV_per_atom": 191, "cohesive_energy_eV_per_atom": 4.51, "band_gap_eV": 2.7, "gap_is_direct": true, "least_direct_gap_eV": 2.7, "density_g_per_cm3": 2.55, "volume_Å3_per_atom": 10.7, "magnetic_order": "none", "covalent_groups_of_non_metals_per_formula_unit": {"C6H8N2": 1}, "dimensions_of_bonding": 2, "is_polar": false, "nearest_neighbours_Å": {"N–H": 1.02, "C–H": 1.08, "C–N": 1.34, "C–C": 1.38, "Ag–N": 2.27, "H–Br": 2.44}, "neighbours": {"Ag": "2 N at 2.27 and 2.28 Å (133° apart), 2 Br at 2.70 and 2.86 Å and 1 Ag at 3.03 Å [AgN₂Br₂, with angles of 89 to 133°]", "C1 and C3": "1 H at 1.08 to 1.09 Å, 1 N at 1.34 Å and 1 C at 1.38 to 1.39 Å (N–C–C 123°)", "C2 and C5": "1 H at 1.08 to 1.09 Å and 2 C at 1.38 to 1.40 Å (C–C–C 119 to 120°)", "C4": "3 C (1 at 1.39, 1 at 1.40 and 1 at 1.50 Å)", "C6": "2 H at 1.09 and 1.10 Å (107° apart), 1 N at 1.47 Å and 1 C at 1.50 Å (N–C–C 113°)", "N1": "2 C at 1.34 Å (118° apart) and 1 Ag at 2.27 Å", "N2": "2 H at 1.02 Å (105° apart), 1 C at 1.47 Å and 1 Ag at 2.28 Å (C–N–Ag 120°)", "H1, H2, H4, H5, H6 and H7": "1 C at 1.08 to 1.10 Å", "H3": "1 N at 1.02 Å, facing 1 Br at 2.56 Å (N–H···Br 147°)", "H8": "1 N at 1.02 Å, facing 1 Br at 2.44 Å (N–H···Br 158°)", "Br": "1 H at 2.44 Å (bonded to another atom) and 2 Ag at 2.70 and 2.86 Å (Ag–Br–Ag 66°)"}, "shortest_distances_of_other_pairs_Å": {"Ag–C": 3.17}, "lowest_mixture_of_other_formulas": [{"formula": "NH4Br", "space_group": "P-43m", "share_of_atoms": 0.333, "formation_energy_eV_per_atom": -0.6, "structure_is_from": "the Materials Project"}, {"formula": "C", "share_of_atoms": 0.319}, {"formula": "NH3", "space_group": "P2_13", "share_of_atoms": 0.222, "formation_energy_eV_per_atom": -0.365, "structure_is_from": "the Materials Project"}, {"formula": "CH4", "space_group": "I-43m", "share_of_atoms": 0.069, "formation_energy_eV_per_atom": -0.258, "structure_is_from": "the Materials Project"}, {"formula": "Ag", "share_of_atoms": 0.056}], "energy_above_that_mixture_meV_per_atom": 191}, "measured": ["Measured at 293 K: a = 6.316 Å, b = 7.365 Å, c = 17.769 Å and β = 98.92° (Zuffa et al., Faraday Discussions, 2022; COD 1567249). The relaxed volume is 5.7% smaller. In the measured cell, the relaxed fractional coordinates put every atom but H within 0.22 Å of its measured place, and every H within 0.31 Å. A measured place of H is often rough, above all where it was found with X-rays, which hardly see H and put it too near the atom that it is bonded to.", "Measured: volume 11.34 Å³/atom (293 K, diffraction)."], "notes_on_the_results": {"notes": ["DFT reaches this structure both by itself and after a learned potential has taken the relaxation's first steps. No distortion of lower symmetry was looked for, except any that an order of spins or orbitals brings, so the crystal may be unstable against one.", "Its volume ends 6% smaller than in the measured structure from which it began. The calculation leaves out thermal and zero-point expansion.", "Through its 2 N and 2 Br, Ag shares an edge with 1 Ag. That count leaves out C.", "The strongest bonds, judged by their lengths, form layers, and the shortest contact between those is H–H at 2.34 Å. Between atoms other than H it is N–Br at 3.41 Å.", "The relaxed crystal is itself among the listed phases, and the Materials Project or the COD lists a sample in its space group.", "No moments survive from a start with parallel spins.", "The band gap is direct, at the zone-boundary point k = (0.5, 0, 0). Here k is in the reciprocal axes of the conventional cell."]}, "run_times": {"relaxation_and_ground_state": ["The learned potential PET-MAD, first guess at the structure, which DFT may not use (72 atoms): 67 s on 4 vCPUs (AMD EPYC).", "r²SCAN+rVV10 single point, 2 runs (72 atoms, 12 k-points, spin-polarised): 16 to 19 s each on 16 vCPUs (AMD EPYC).", "r²SCAN+rVV10 relaxation, 3 runs (72 atoms): from 25 s (60 k-points, 2 steps) to 38 s (12 k-points, 13 steps) on 16 vCPUs (AMD EPYC), summing to 90 s.", "r²SCAN+rVV10 single point with band energies, 2 runs (72 atoms, 12 k-points): 11 s (bands at 5 k-points) and 20 s (bands at 58 k-points) on 16 vCPUs (AMD EPYC).", "Together these used 46 vCPU-minutes."]}}